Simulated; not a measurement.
{"material": "amorphous SiO₂/largely crystalline HfO₂ with an oxide layer of 75% Ce and 25% Ta", "family": "dipole layers between amorphous silica and largely crystalline hafnia", "design": {"dopant": "Ce", "codopant": "Ta", "share": 25}, "added_cations_1e14_per_cm2": {"Ce": 5.44, "Ta": 1.81}, "method": "Learned potentials made this structure. NEP89 quenched the two films, and PET-MAD relaxed them, and then, with every mass set to 25 u, melted the middle of the stack at 5000 K, held it at 3200 K for 4.5 ps, cooled it to 1400 K in 9 ps and then to 100 K, and relaxed it. r²SCAN at 500 eV (PAW, Γ point, dipole correction) then relaxed it for up to 12 steps, towards 0.12 eV/Å. Atoms tagged 0 stayed where the potentials put them, and those tagged 2 moved as one body. The undoped stacks' and crystalline oxides' values were calculated beforehand in the DFT code, with the same PAW files. A threshold shift is the vacuum step of a blank, which is the same stack with a layer of HfO₂, less this stack's.", "check_against_measurements": "This method missed its check: for six elements, differences between mean shifts were 0.32 V off, where 0.25 was allowed and predicting no change gives 0.44. That supports a large change's direction, and not its size. The other quantities are unchecked. No measured shift was compared for Ce.", "limits": "There is no silicon channel, gate metal or fixed charge, and the layer was put at the interface by hand. The potentials have no explicit long-range electrostatics. PET-MAD's energies favour large dipoles more than r²SCAN's do, so it probably exaggerates differences between layers. The slab's free faces can set its gap. The melt's height is fixed by an assumed volume for each oxide, which the added thickness mostly repeats.", "note": "This is one small glass. Its step scatters from glass to glass by 0.6 to 1.2 V, depending on the layer, so only the mean of many is a prediction. A state's shares are as the DFT code divides it among the atoms, and another division would give other shares.", "zero_of_the_shifts": "The blank only adds HfO₂ to HfO₂, which should shift nothing, yet its vacuum step lies 0.26 ± 0.05 V from that of the stack with no layer, for an unknown cause. So the zero of these shifts is unsure by about that much, and those from the blank were mostly more negative than the measured ones.", "threshold_shift_of_all_cells_V": {"mean": -0.373, "standard_error": 0.055, "cells": 120, "mean_from_the_stack_with_no_layer": -0.098}, "r2SCAN": {"vacuum_step_hafnia_less_silica_eV": -2.106, "slab_gap_eV": 1.368, "highest_filled_state_shares": {"O": 0.95, "Si": 0.0, "Hf": 0.04, "Ce": 0.0, "Ta": 0.0}, "lowest_empty_state_shares": {"O": 0.04, "Si": 0.0, "Hf": 0.0, "Ce": 0.96, "Ta": 0.0}, "threshold_shift_V": 0.41, "largest_force_left_eV_per_angstrom": 0.262, "dopants": {"Ce": {"effective_coordination_number": 4.92, "oxygen_bond_angstrom": 2.222, "share_of_its_oxygens_on_Si": 0.35, "share_of_its_oxygens_on_Hf": 0.65}, "Ta": {"effective_coordination_number": 4.56, "oxygen_bond_angstrom": 1.9, "share_of_its_oxygens_on_Si": 0.3, "share_of_its_oxygens_on_Hf": 0.4}}, "Si_O_Si_bridges": 41, "oxygens_on_one_Si": 14, "O_O_bonds": 0}, "structure_from_the_learned_potentials": {"cell_angstrom": [10.5, 10.5, 30.0], "elements": "O O O O O Si Si O O O O O O O Si O O Si O O O Si Si Si Si O O Si O O O Si O Si O O O O O O O Si O O O Si O Si O O Si Si O O Si O Si O O Si Si O O O Si O Si O O Si O Si O O O O Hf Hf O Hf Hf O O O O O O O O Hf O O Hf Hf O Hf O Hf Hf O O O Hf O Hf Hf O Hf O Hf O O O O Hf O Hf Hf O Hf O Hf O Hf O O O O O O O O O O O O O O O Hf Hf Hf O O Ce O O O O Ce O O O O O O Ta Ce O O O O O Ce Ta O O Ce Ce", "tags": "0001000011000001111000010111010011111001001001101011111011010011100111102112122122111112222121222111112112221121221212221112111222121122212121121111111111111111111111111", "positions_angstrom": [[8.595, 2.858, 5.437], [7.49, 2.323, 7.747], [4.572, 2.184, 8.032], [1.876, 5.653, 12.291], [8.938, 7.068, 8.689], [7.246, 3.088, 6.338], [4.482, 1.883, 6.442], [7.182, 4.684, 6.621], [7.91, 5.785, 10.885], [3.666, 0.829, 9.948], [0.291, 10.341, 8.102], [3.583, 8.041, 5.985], [9.866, 8.601, 6.396], [5.073, 6.066, 6.549], [10.054, 2.414, 6.039], [10.054, 4.601, 11.691], [5.181, 9.819, 20.981], [5.036, 1.581, 9.501], [6.13, 0.332, 9.48], [5.875, 2.416, 5.758], [7.478, 7.368, 6.587], [3.532, 6.531, 6.589], [8.811, 2.454, 8.669], [6.054, 9.485, 10.446], [6.568, 6.095, 7.124], [8.804, 3.833, 9.472], [2.082, 9.519, 10.712], [6.256, 2.995, 12.073], [2.935, 6.519, 8.11], [3.374, 4.876, 10.2], [10.207, 0.818, 5.701], [3.209, 9.513, 6.573], [7.518, 10.493, 14.543], [9.902, 8.746, 11.919], [8.565, 8.674, 12.802], [4.463, 0.502, 15.048], [9.03, 1.164, 9.593], [2.65, 5.409, 5.776], [6.499, 6.269, 8.745], [5.527, 2.705, 10.604], [4.184, 0.282, 6.197], [2.167, 3.931, 6.317], [0.99, 5.758, 9.794], [8.343, 9.506, 8.214], [10.048, 2.59, 7.649], [7.646, 6.858, 9.712], [3.565, 3.738, 12.642], [9.527, 10.202, 9.111], [10.411, 7.238, 11.704], [0.786, 3.398, 5.613], [3.358, 5.113, 11.815], [2.012, 9.895, 12.315], [9.744, 9.361, 10.437], [4.586, 8.847, 10.219], [0.563, 5.831, 11.369], [2.064, 4.099, 7.951], [3.331, 9.75, 9.723], [5.678, 1.902, 13.131], [1.741, 9.798, 5.977], [8.629, 4.318, 10.996], [8.673, 8.107, 7.42], [3.147, 9.31, 8.175], [0.465, 9.67, 12.71], [4.329, 6.287, 12.32], [0.437, 1.625, 16.12], [3.262, 2.797, 5.912], [2.335, 5.307, 9.022], [7.121, 8.281, 10.28], [2.961, 8.866, 13.112], [6.808, 5.078, 14.267], [4.091, 8.439, 18.265], [0.245, 10.005, 6.512], [3.89, 2.687, 24.496], [7.728, 3.105, 20.243], [5.651, 8.634, 14.271], [1.449, 2.686, 24.557], [0.265, 0.986, 19.683], [2.598, 4.436, 24.131], [9.098, 7.935, 22.542], [0.941, 8.365, 19.756], [0.01, 6.185, 23.032], [9.139, 9.691, 24.492], [1.022, 7.522, 17.736], [1.799, 4.597, 18.447], [6.279, 0.706, 18.961], [8.828, 0.981, 18.953], [9.236, 4.239, 18.294], [9.138, 2.69, 24.495], [6.697, 2.688, 24.55], [2.597, 0.935, 24.13], [6.378, 0.938, 22.731], [2.57, 6.955, 19.792], [7.844, 4.437, 24.124], [2.672, 2.77, 17.965], [1.448, 9.684, 24.555], [0.011, 2.687, 23.026], [9.101, 0.944, 22.539], [5.068, 4.724, 16.493], [7.207, 1.184, 20.639], [7.707, 5.758, 20.481], [1.459, 2.541, 15.287], [0.178, 9.866, 20.935], [2.597, 7.934, 24.132], [10.439, 2.841, 20.827], [2.964, 6.884, 17.52], [5.26, 6.188, 23.022], [6.374, 4.438, 22.733], [7.845, 7.937, 24.124], [9.377, 1.942, 15.941], [9.273, 4.464, 20.273], [3.85, 0.938, 22.545], [3.029, 8.469, 16.063], [6.698, 6.188, 24.548], [3.891, 9.69, 24.502], [8.005, 7.759, 20.698], [3.849, 7.942, 22.545], [4.402, 8.082, 20.208], [7.847, 0.938, 24.122], [1.126, 0.937, 22.741], [0.013, 9.685, 23.026], [0.756, 9.896, 18.447], [3.887, 0.766, 20.185], [6.204, 3.709, 17.95], [5.26, 2.687, 23.023], [9.391, 8.027, 19.414], [2.155, 1.788, 19.939], [0.793, 1.948, 17.721], [1.124, 4.438, 22.745], [1.45, 6.185, 24.563], [3.893, 6.188, 24.499], [7.838, 9.793, 20.69], [6.698, 9.688, 24.55], [6.164, 10.053, 11.944], [0.165, 5.971, 20.868], [9.095, 4.444, 22.54], [3.846, 4.442, 22.542], [9.139, 6.187, 24.504], [4.952, 6.219, 20.949], [1.126, 7.932, 22.743], [7.516, 9.637, 18.453], [5.259, 9.688, 23.027], [4.347, 9.887, 16.813], [6.475, 8.091, 19.398], [6.376, 7.939, 22.733], [8.102, 2.8, 17.391], [3.262, 5.806, 15.883], [3.864, 3.151, 16.371], [4.67, 5.809, 18.124], [8.928, 9.182, 16.947], [3.794, 7.266, 14.133], [6.902, 4.004, 15.513], [5.584, 5.976, 14.928], [3.814, 3.596, 19.494], [3.706, 0.859, 18.08], [10.277, 7.983, 15.105], [8.028, 6.112, 14.15], [5.907, 10.479, 13.768], [8.048, 8.205, 14.751], [6.254, 9.472, 16.918], [7.855, 3.083, 11.717], [5.374, 2.267, 20.945], [2.478, 0.892, 12.712], [0.827, 0.071, 15.816], [2.252, 4.834, 20.45], [0.249, 8.934, 16.606], [2.796, 9.51, 20.284], [6.208, 4.408, 12.908], [3.247, 2.268, 14.096], [5.83, 4.456, 19.909]]}, "structure_after_r2SCAN": {"cell_angstrom": [10.5, 10.5, 30.0], "elements": "O O O O O Si Si O O O O O O O Si O O Si O O O Si Si Si Si O O Si O O O Si O Si O O O O O O O Si O O O Si O Si O O Si Si O O Si O Si O O Si Si O O O Si O Si O O Si O Si O O O O Hf Hf O Hf Hf O O O O O O O O Hf O O Hf Hf O Hf O Hf Hf O O O Hf O Hf Hf O Hf O Hf O O O O Hf O Hf Hf O Hf O Hf O Hf O O O O O O O O O O O O O O O Hf Hf Hf O O Ce O O O O Ce O O O O O O Ta Ce O O O O O Ce Ta O O Ce Ce", "tags": "0001000011000001111000010111010011111001001001101011111011010011100111102112122122111112222121222111112112221121221212221112111222121122212121121111111111111111111111111", "positions_angstrom": [[8.595, 2.858, 5.437], [7.49, 2.323, 7.747], [4.572, 2.184, 8.032], [1.92, 5.612, 12.275], [8.938, 7.068, 8.689], [7.246, 3.088, 6.338], [4.482, 1.883, 6.442], [7.182, 4.684, 6.621], [7.922, 5.783, 10.893], [3.681, 0.824, 9.96], [0.291, 10.341, 8.102], [3.583, 8.041, 5.985], [9.866, 8.601, 6.396], [5.073, 6.066, 6.549], [10.054, 2.414, 6.039], [10.081, 4.59, 11.692], [5.012, 9.543, 20.82], [5.047, 1.549, 9.46], [6.114, 0.292, 9.355], [5.875, 2.416, 5.758], [7.478, 7.368, 6.587], [3.532, 6.531, 6.589], [8.811, 2.454, 8.669], [6.091, 9.498, 10.386], [6.568, 6.095, 7.124], [8.79, 3.822, 9.492], [2.085, 9.519, 10.707], [6.28, 2.931, 12.042], [2.935, 6.519, 8.11], [3.357, 4.779, 10.17], [10.207, 0.818, 5.701], [3.209, 9.513, 6.573], [7.597, 10.38, 14.567], [9.895, 8.717, 11.902], [8.54, 8.567, 12.754], [4.615, 0.32, 15.02], [9.026, 1.162, 9.598], [2.65, 5.409, 5.776], [6.499, 6.269, 8.745], [5.577, 2.642, 10.583], [4.184, 0.282, 6.197], [2.167, 3.931, 6.317], [1.001, 5.769, 9.798], [8.343, 9.506, 8.214], [10.048, 2.59, 7.649], [7.651, 6.845, 9.704], [3.526, 3.634, 12.624], [9.527, 10.202, 9.111], [10.482, 7.234, 11.715], [0.786, 3.398, 5.613], [3.361, 5.001, 11.772], [1.997, 9.826, 12.316], [9.739, 9.344, 10.431], [4.6, 8.872, 10.267], [0.591, 5.815, 11.37], [2.064, 4.099, 7.951], [3.34, 9.747, 9.722], [5.714, 1.842, 13.13], [1.741, 9.798, 5.977], [8.645, 4.319, 11.01], [8.673, 8.107, 7.42], [3.147, 9.31, 8.175], [0.438, 9.662, 12.699], [4.396, 6.145, 12.224], [0.374, 1.393, 16.071], [3.262, 2.797, 5.912], [2.335, 5.307, 9.022], [7.121, 8.264, 10.262], [2.906, 8.736, 13.072], [6.874, 4.902, 14.21], [3.983, 8.346, 18.231], [0.245, 10.005, 6.512], [3.695, 2.36, 24.348], [7.521, 2.725, 20.213], [5.794, 8.505, 13.908], [1.253, 2.359, 24.409], [0.044, 0.7, 19.568], [2.403, 4.109, 23.983], [8.903, 7.608, 22.395], [0.771, 8.053, 19.599], [-0.186, 5.858, 22.885], [8.944, 9.364, 24.345], [1.003, 7.285, 17.515], [1.469, 4.157, 18.334], [6.123, 0.263, 18.622], [8.634, 0.653, 18.791], [9.036, 3.867, 18.18], [8.943, 2.363, 24.347], [6.502, 2.361, 24.402], [2.402, 0.609, 23.982], [6.183, 0.611, 22.584], [2.434, 6.648, 19.575], [7.649, 4.11, 23.976], [2.52, 2.474, 17.696], [1.253, 9.357, 24.408], [-0.184, 2.36, 22.879], [8.905, 0.617, 22.391], [5.085, 4.625, 16.418], [6.893, 0.792, 20.401], [7.542, 5.423, 20.359], [1.683, 2.248, 15.633], [-0.024, 9.521, 20.784], [2.402, 7.608, 23.985], [10.248, 2.514, 20.707], [2.984, 6.795, 17.333], [5.064, 5.861, 22.875], [6.178, 4.111, 22.585], [7.649, 7.61, 23.977], [9.426, 1.923, 15.677], [9.066, 4.091, 20.153], [3.655, 0.611, 22.397], [3.234, 8.346, 15.925], [6.502, 5.861, 24.4], [3.696, 9.363, 24.354], [7.846, 7.415, 20.563], [3.654, 7.615, 22.398], [4.258, 7.761, 20.113], [7.652, 0.611, 23.974], [0.931, 0.61, 22.593], [-0.182, 9.358, 22.878], [0.575, 9.588, 18.326], [3.556, 0.442, 20.112], [6.208, 3.571, 17.837], [5.065, 2.36, 22.876], [9.157, 7.74, 19.186], [1.958, 1.575, 19.852], [0.558, 1.602, 17.7], [0.929, 4.111, 22.597], [1.255, 5.858, 24.415], [3.698, 5.861, 24.351], [7.658, 9.467, 20.54], [6.503, 9.362, 24.403], [6.338, 10.17, 11.826], [-0.03, 5.651, 20.698], [8.9, 4.117, 22.392], [3.651, 4.115, 22.395], [8.944, 5.86, 24.356], [4.801, 5.895, 20.818], [0.931, 7.605, 22.596], [7.469, 9.217, 18.297], [5.064, 9.362, 22.879], [4.474, 9.724, 16.812], [6.321, 7.74, 19.302], [6.18, 7.612, 22.586], [7.984, 2.49, 17.136], [3.344, 5.665, 15.72], [3.958, 3.004, 16.26], [4.605, 5.693, 18.022], [8.843, 8.903, 16.764], [3.928, 7.177, 13.993], [6.865, 3.752, 15.388], [5.822, 5.961, 14.96], [3.67, 3.416, 19.192], [3.525, 0.656, 17.984], [10.225, 7.739, 14.949], [8.192, 5.786, 14.037], [6.055, 10.396, 13.687], [7.963, 7.905, 14.635], [6.269, 8.914, 16.703], [7.886, 3.09, 11.77], [5.092, 1.912, 20.738], [2.517, 0.787, 12.808], [0.678, -0.146, 15.666], [2.035, 4.481, 20.23], [0.158, 8.699, 16.443], [2.561, 9.172, 20.218], [6.117, 4.325, 12.89], [3.413, 2.14, 14.107], [5.665, 4.125, 19.816]]}, "run_times": ["melt and quench of 2 cells with the learned potential PET-MAD, 64 runs (169 atoms): 2,068 to 5,326 s each on 4 vCPUs (AMD EPYC, Intel Xeon).", "r²SCAN relaxation, 127 runs (169 atoms): 461 to 5,617 s each on 16 vCPUs (AMD EPYC, Intel Xeon).", "HSE06 single point, 4 runs (169 atoms): 771 to 1,297 s each on 16 vCPUs (AMD EPYC, Intel Xeon)."]}